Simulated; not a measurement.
{"formula": "Ni2CuZn3", "space_group": "P4/mmm", "property": "Bader charges", "method": {"name": "r²SCAN, with Bader's analysis of the density", "program": "our DFT code", "known_error": "In our tests on over 100 crystals, our DFT code's and VASP's mean charges of an element differed by 0.01 e in the median, and by about 0.3 e at most, in perchlorates, where our DFT code's match a calculation with all the electrons."}, "notes": ["A Bader charge is not an oxidation state: in a salt it's usually smaller, and in an alloy it also counts how the atoms share the space.", "Our own script averages the atoms' charges, and gives any maximum of the density on a bond between two like atoms of a non-metal or metalloid to those atoms.", "Electrons between the atoms, as in an electride, count as an atom's unless the density has a maximum there."], "values": {"mean_charges_e": {"Ni": -0.24, "Cu": -0.14, "Zn": 0.21}, "mean_basin_volumes_Å3": {"Ni": 12.0, "Cu": 12.6, "Zn": 11.5}}, "structure": {"cell": {"a": 2.689, "c": 9.846}, "sites": [["Ni", "2g", 0, 0, 0.3377], ["Cu", "1a", 0, 0, 0], ["Zn", "1d", 0.5, 0.5, 0.5], ["Zn", "2h", 0.5, 0.5, 0.1757]], "relaxed_in": "r²SCAN", "starting_structure": "a calculated one from the Alexandria database"}, "ground_state": {"method": "r²SCAN", "program": "our DFT code", "energy_above_hull_meV_per_atom": 3, "magnetic_order": "none"}, "run_times": {"this_property": ["Our DFT code, r²SCAN single point with Bader charges (6 atoms, 1,200 k-points): 19 s on 4 vCPUs (AMD EPYC)."]}}